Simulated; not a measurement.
{"fragment": "NiCp", "formula": "NiC5H5", "covered_by": "Al*, 12 in the cell, or 12.8 a nm²", "abbreviations": {"Cp": "cyclopentadienyl, C5H5"}, "face": "NiAl(110)", "about": "Part of a network of reactions for the thermal atomic layer deposition of NiAl on itself. The slab was cut from the crystal at rev-vdW-DF2's lattice (a = 2.881 Å), and is 6.2 Å thick, with its lowest 50% of atoms held and Al and Ni outermost. In rev-vdW-DF2 it had the lowest surface energy of 8 endings of 5 low-index faces that aren't polar, each in its smallest cell, at chemical potentials midway between those of the film's equilibria with its two neighbouring solids. In rev-vdW-DF2's tests of this slab with Cl, CO and an adatom, a finer k-mesh than the energies' moved an energy of adsorption by up to 0.02 eV (1.2%), a wider cell (where the site was the same) by 0.01 eV (1.1%), and more held layers by 0.04 eV (2.9%), where the percentages are of those energies' mean size.", "method": "Plane-wave PAW DFT in our DFT code. rev-vdW-DF2 made the structures and vibrations, from starts that learned potentials proposed, and r²SCAN+rVV10, optB88-vdW and RPBE are single points on those structures. optB88-vdW is close kin to rev-vdW-DF2, so their agreement shows little. RPBE has no dispersion, so it binds large fragments too weakly, to the slab and to each other. A star marks what is adsorbed. Energies are electronic, with no zero-point energy unless they say so. PET-MAD ran with D3 dispersion. The slab is Al32Ni32, with its lowest 32 atoms held, in a cell of 0.94 nm² by 25 Å, with a dipole correction. Its k-mesh is 2×2 shifted for structures and 3×3 for energies, which are extrapolated from a Gaussian smearing of 0.2 eV. Each energy had a search for lower electronic states. rev-vdW-DF2's also tested for a magnet, and the other methods have spin only where it found one. In a bond or a structure the slab's atoms are marked (s) and the layer's (l), and z is from the slab's highest atom under the layer alone. Atoms count as bonded within 1.22 times the sum of their covalent radii plus 0.1 Å, and hollows of different stacking aren't told apart. Wavenumbers are with the slab held still, so by the reduced mass the stretch of a bond to one of its atoms is too low, by up to about half where that atom is much the lighter. The layer is held still too, so the stretch of a heavy atom's bond to one of its light atoms can be several times too low. The layer serves as the surface. Its atoms stay near their places in the lowest arrangement found in which all touch the slab, and none of the slab's moves by over about 1.8 Å. Each energy is taken against that layer alone. Whatever the equation names is added to the whole layer. Whether such a layer would form, or last at a process's temperature, isn't tested here.", "the_layer_alone_in_rev-vdW-DF2": {"copies_by_their_bonds": {"Al to 2 Al and 2 Ni": 8, "Al to 2 Al": 4}, "contacts_of_bonding_length_between_copies": {"Al–Al": 24}}, "known_errors": ["Against 9 binding energies of H, O and small molecules on Ru, Rh and Ir, derived from measurements, the mean absolute error was 0.33 eV (29% of the mean size) in rev-vdW-DF2, 0.49 (43%) in r²SCAN+rVV10, 0.33 (29%) in optB88-vdW and 0.29 (25%) in RPBE. In rev-vdW-DF2, all of them were too strong. RPBE's error is mostly that of NH₃ and two alkanes, which it binds too weakly or not at all. In rev-vdW-DF2, 7 differences between them of over 0.2 eV (0.61 on average) were 25% off, and 100% had the right sign. So rev-vdW-DF2 missed our pass mark (0.2 eV and 25%, with differences under 50% off and 85% right in sign). Trends between faces are barely tested. No measured case had a halogen, a precursor or a large ligand, or was on Mo or a compound.", "In all 26 whole reactions that were checked against tabulated enthalpies (of metal halides, carbonyls and RuO₄), all four methods put the way from the gaseous precursor to the film too far uphill, by a mean 1.6 to 1.9 eV a molecule (47% to 57% of the mean size). Their spread doesn't show this error, and how it's shared among the steps is unknown.", "That check is of clean faces. Among spectators only two values were checked, water's binding among O on Ru and CO's barrier to burning among O on Rh (with 0.44 of a layer, against the measured 0.5), and the mean absolute error was 0.18 eV (20% of the mean size) in rev-vdW-DF2, 0.33 (37%) in r²SCAN+rVV10, 0.18 (21%) in optB88-vdW and 0.27 (30%) in RPBE. These are too few for a pass.", "A lower arrangement may exist. A fragment that is no step's reactant has seldom had such a start.", "Of 161 random states and tops on covered faces, a search twice as long from another seed found one lower by over 0.1 eV for 29 (18%), by 1.12 eV at most, and only a higher one for 25. It found one for 1 of the 2 that had none.", "In 14 random cases with no spin in the narrower cells, VASP's r²SCAN+rVV10 gave the saddles' heights over their two ends within 0.008 eV of this program's on average (1.0% of their mean size), and 0.04 eV at worst."], "search": "The learned potential PET-MAD relaxed 112 starts, and then 96 changes to the lowest. Another learned potential relaxed the lowest again, with more starts. DFT relaxed 3 of the proposed structures.", "reaction": "Ni(solid) + 5 CH4(g) → Ni(Cp)* + 7.5 H2(g)", "its_energy_eV": {"covered": {"rev-vdW-DF2": 4.22, "r²SCAN+rVV10": 4.79, "optB88-vdW": 4.2, "RPBE": 5.3, "range": "1.10 eV, 24% of their mean size (0.59 eV without RPBE)", "signs": "agree"}, "clean": {"rev-vdW-DF2": 4.96, "r²SCAN+rVV10": 5.62, "optB88-vdW": 4.93, "RPBE": 6.16}}, "rise_from_the_clean_face_eV": {"rev-vdW-DF2": -0.74, "r²SCAN+rVV10": -0.83, "optB88-vdW": -0.72, "RPBE": -0.86, "range": "0.14 eV, 18% of their mean size (0.11 eV without RPBE)", "signs": "agree"}, "in_rev-vdW-DF2": {"bonded": "Ni to 4 Al", "bonded_on_the_clean_face": "Ni to 2 Al and 2 Ni", "bonds_to_the_slab_Å": {"Ni1–Al(l)": [2.4, 2.4, 2.41, 2.42]}, "own_bonds_Å": {"Ni1–C2": 2.13, "Ni1–C4": 2.13, "C2–C4": 1.43, "Ni1–C6": 2.13, "C4–C6": 1.43, "Ni1–C8": 2.14, "C6–C8": 1.43, "Ni1–C10": 2.14, "C2–C10": 1.43, "C8–C10": 1.42}, "bader_charge_e": -1.83, "bader_charges_e": {"Ni1": -1.58, "C2": -0.12, "C4": -0.1, "C6": -0.12, "C8": -0.1, "C10": -0.1}, "work_function_eV": {"the_layer_alone": 4.4, "with_it": 3.9}, "wavenumbers_cm-1": "35 52 58 145 145 165 291 296 343 568 570 793 795 806 816 817 877 880 988 994 1037 1041 1105 1243 1325 1327 1402 1408 3126 3127 3139 3144 3152", "structure_Å": "Ni1 0.00 0.00 3.78; C2 -0.70 0.98 5.54; H3 -1.32 1.87 5.58; C4 0.73 0.94 5.55; H5 1.39 1.81 5.56; C6 1.14 -0.42 5.54; H7 2.16 -0.79 5.57; C8 -0.04 -1.24 5.52; H9 -0.07 -2.33 5.50; C10 -1.18 -0.37 5.53; H11 -2.22 -0.68 5.51; Al(l) 1.67 -1.17 2.52; Al(l) -0.94 -1.33 2.00; Al(l) -1.66 1.19 2.52; Al(l) 0.95 1.35 2.01"}, "run_times": ["a search for a fragment's layers with the learned potential PET-MAD (84 atoms): 852 s on 16 vCPUs (AMD EPYC).", "anneals by molecular dynamics, and relaxations with a learned potential, and not DFT (76 atoms): 113 s on one shared H100.", "relaxations with a learned potential, and not DFT, 2 runs (76 to 87 atoms): 1 to 23 s each on one shared H100.", "rev-vdW-DF2 relaxation of a slab in our DFT code, 7 runs (76 to 87 atoms): 21 to 211 s each on 16 vCPUs (AMD EPYC).", "rev-vdW-DF2 single point on a slab in our DFT code, with a search for lower electronic states, 4 runs (76 to 87 atoms): 26 to 171 s each on 16 vCPUs (AMD EPYC).", "a search for a fragment's poses with the learned potential PET-MAD (87 atoms): 476 s on 16 vCPUs (AMD EPYC).", "r²SCAN+rVV10 single point on a slab in our DFT code, with a search for lower electronic states, 2 runs (76 to 87 atoms): 98 to 109 s each on 16 vCPUs (AMD EPYC).", "optB88-vdW single point on a slab in our DFT code, with a search for lower electronic states, 2 runs (76 to 87 atoms): 43 to 78 s each on 16 vCPUs (AMD EPYC, Intel Xeon).", "RPBE single point on a slab in our DFT code, with a search for lower electronic states, 2 runs (76 to 87 atoms): 23 to 25 s each on 16 vCPUs (AMD EPYC).", "rev-vdW-DF2 force constants of an adsorbate by finite differences in our DFT code, 2 runs (87 atoms): 388 to 1,056 s each on 16 vCPUs (AMD EPYC, Intel Xeon)."]}